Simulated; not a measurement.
{"formula": "GaNb2F11", "space_group": "Ibam", "property": "band gap under pressure", "method": {"name": "r²SCAN, from cells of slightly less and more volume with the shape and atoms relaxed, at 0 K", "program": "dft", "known_error": "In our tests of r²SCAN on nine mostly stiff crystals without moments, the gap's dE/d ln V was on average 1.0 eV from the measured one and its dE/dP 7 meV per GPa, though a soft crystal's error per GPa can be many times that."}, "notes": ["The remaining notes are on the crystal's structure and ground state.", "The gap of a halide in r²SCAN is typically 25 to 35% too narrow, by our tests."], "caution": "Some of these results are doubtful; see the notes after them.", "values": {"gap_slope_with_pressure_meV_per_GPa": -664, "gap_slope_with_log_volume_eV": 9.88, "least_direct_gap_slope_with_log_volume_eV": 9.61, "hydrostatic_bulk_modulus_GPa": 14.9}, "structure": {"cell": {"a": 7.945, "b": 10.219, "c": 11.53}, "sites": [["Ga", "4a", 0, 0, 0.25], ["Nb", "8j", 0.1113, 0.3154, 0], ["F", "4d", 0.5, 0, 0], ["F", "8j", 0.1316, 0.7095, 0], ["F", "16k", 0.1008, 0.1823, 0.1142], ["F", "16k", 0.2358, 0.402, 0.1158]], "relaxed_in": "r²SCAN", "starting_structure": "a calculated one from the Alexandria database"}, "ground_state": {"method": "r²SCAN", "program": "dft", "energy_above_hull_meV_per_atom": 69, "band_gap_eV": 3.07, "magnetic_order": "none"}, "notes_on_the_results": {"notes": ["With 2% less and more volume (steps of 0.02 in ln V), and the shape and atoms relaxed, the pressure changes by +0.30 and −0.29 GPa, which is a bulk modulus of 14.9 GPa. Each 1% of volume changes a by 0.11%, b by −0.02% and c by 0.91%.", "The r²SCAN gap changes by −196 meV when squeezed and by +199 meV when stretched, so dE/d ln V is 9.88 eV and dE/dP is −663.9 meV per GPa.", "The least direct gap changes by −191 meV when squeezed and by +194 meV when stretched, so its dE/d ln V is 9.61 eV and its dE/dP is −645.5 meV per GPa.", "Its elastic constants didn't settle whether the structure is mechanically stable, and these results are for it with its symmetry kept."]}, "run_times": {"this_property": ["r²SCAN relaxation in a fixed cell, 8 runs (28 atoms, 96 k-points): from 19 s (2 steps) to 63 s (6 steps) on 16 vCPUs, summing to 4.3 min.", "r²SCAN single point with band energies, 3 runs (28 atoms, 3×3×3 k-mesh, bands at 40 k-points): 8 to 14 s each on 16 vCPUs, summing to 33 s.", "Together these used 77 vCPU-minutes."]}}